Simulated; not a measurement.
{"formula": "Ca3Ti2O7", "space_group": "Cmc2_1", "property": "core-level binding energy in X-ray photoemission", "of": {"line": "Ca 2p3/2"}, "method": {"name": "HSE06 without the valence electrons' spin–orbit coupling, with a core electron taken out of one atom in a supercell of 96 atoms, and the valence electrons relaxed (ΔSCF)", "program": "dft", "known_error": "In our tests without moments, this calculation in HSE06 missed 25 measured lines of B to Ti by 0.45 eV on average, mostly on the low side."}, "notes": ["The hole leaves the supercell charged. The DFT code adds 0.41 eV for its periodic images, with the electrons' permittivity of 4.8 to 4.9 that it gives in r²SCAN.", "Counted from the valence band's top, an energy tells as much of that top as of the atom's charge, and a spectrum that is counted from the Fermi level would lie higher.", "The sites of Ca are numbered as the structure lists them, and a value without a site is the mean over its atoms.", "The energies are the calculation's own, with no measured line to set their scale. In the supercell, the DFT code's search for a lower state of the electrons was off. Satellites, vibrations and surfaces are left out.", "The remaining notes are on the crystal's structure and ground state.", "The gap in r²SCAN is typically 20 to 30% too narrow, by our tests."], "structure": {"cell": {"a": 19.387, "b": 5.406, "c": 5.451}, "sites": [["Ca", "4a", 0, 0.2463, 0], ["Ca", "8b", 0.1876, 0.2415, 0.076], ["Ti", "8b", 0.0996, 0.2499, 0.5438], ["O", "4a", 0, 0.3214, 0.5517], ["O", "8b", 0.0843, 0.0388, 0.2446], ["O", "8b", 0.1121, 0.4601, 0.8241], ["O", "8b", 0.1976, 0.1862, 0.5164]], "relaxed_in": "r²SCAN", "starting_structure": "a calculated one from the Materials Project"}, "values": {"binding_energy_from_the_valence_band_top_eV": 342.56, "binding_energy_from_the_valence_band_top_by_site_eV": {"Ca1": 342.74, "Ca2": 342.47}, "counted_from": "the valence band's top"}, "ground_state": {"method": "r²SCAN", "program": "dft", "energy_above_hull_meV_per_atom": 11, "magnetic_order": "none"}, "notes_on_the_results": {"notes": ["The same calculation in plain r²SCAN gives a mean of 345.78 eV. Part of that difference is the core's own, and alike in all of the element's crystals."]}, "run_times": {"this_property": ["HSE06 single point (24 atoms, 16 k-points): 57 s on 16 vCPUs (AMD EPYC).", "r²SCAN DFPT permittivity and Born charges with their ground state (24 atoms, 72 k-points): 2.2 min on 16 vCPUs (AMD EPYC).", "pydefect, image-charge correction: 2 s on 4 vCPUs (AMD EPYC).", "HSE06 ΔSCF core-level binding energy from a ground state and a spin-polarised core-hole run, 2 runs (96 atoms, 4 k-points): 43 to 62 min each on 32 vCPUs (AMD EPYC).", "r²SCAN single point (24 atoms, 16 k-points): 5 s on 4 vCPUs (AMD EPYC).", "r²SCAN ΔSCF core-level binding energy from a ground state and a spin-polarised core-hole run, 2 runs (96 atoms, 4 k-points): 67 to 99 s each on 16 vCPUs (AMD EPYC).", "Together these used 58 vCPU-hours."]}}